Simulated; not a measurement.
{"formula": "PaMo5O16", "space_group": "P2", "property": "refractive index and optical absorption", "method": {"name": "r²SCAN+U by independent particles, moved to HSE06's gap, without excitons, local fields, phonons or spin–orbit coupling", "program": "dft", "known_error": "We have no test on magnets, and in our tests on 54 other crystals with direct gaps over 1.2 eV, it missed the refractive index measured below the gap by 3% on average."}, "notes": ["In a magnet one shift for all transitions is crude, and those within an ion's own shell, which colour many such crystals, are missing. With Pa, spin–orbit coupling could lower the edge by anything from almost nothing to about 1.2 eV, and no value from this spectrum is corrected for that. If p, d or f levels of Pa form a band edge, spin–orbit coupling mixes them, which can brighten a weak or forbidden transition, though not one that parity forbids, and can shrink the spread between polarisations. r²SCAN+U misplaces the f levels of Pa, so the transitions from or to them are unreliable.", "Spin–orbit coupling, which is left out, may change the gap and this spectrum.", "The onsets share the error of HSE06's gap. In our one test on a magnet of a 4d or 5d metal HSE06's gap was about 2 eV wider than the measured one, and in 44 magnetic insulators of 3d metals it missed by 0.7 eV on average.", "The remaining notes are on the crystal's structure and ground state.", "Few compounds of Pa have been made, so a missing competing phase is likelier than usual.", "The gap in r²SCAN+U may be too narrow, but a U on Mo or W can also open a gap in a crystal that is really a metal.", "r²SCAN+U can choose the wrong magnetic order, or give one to a crystal that really has none.", "A U can give moments to a compound with one d electron that really has none, as it does the metal SrVO₃, and VO₂, whose ions really pair."], "caution": "Some of these results are doubtful; see the notes after them.", "values": {"refractive_index_at_long_wavelengths": 2.47, "electronic_permittivity": 6.09, "refractive_index_at_589_nm": 3.09, "refractive_index_at_589_nm_by_polarisation": {"along b": 2.51, "at 40° from c": 2.93, "at 39° from a": 3.84}, "birefringence_at_long_wavelengths": 0.215, "birefringence_at_589_nm": 1.321, "abbe_number": null, "onset_of_direct_absorption_at_1_per_μm_eV": 1.93, "onset_above_band_gap_eV": 0.16, "onset_of_direct_absorption_at_10_per_μm_eV": 2.09, "direct_absorption_at_589_nm_per_μm": 12, "efficiency_of_an_ideal_solar_cell_0.5_μm_thick_by_direct_absorption_percent": 23.2}, "structure": {"cell": {"a": 7.214, "b": 4.153, "c": 9.869, "beta": 91.21}, "sites": [["Pa", "1a", 0, 0.0008, 0], ["Mo", "1c", 0.5, 0.8903, 0], ["Mo", "2e", 0.2557, 0.8992, 0.3226], ["Mo", "2e", 0.2429, 0.1004, 0.6857], ["O", "1a", 0, 0.5008, 0], ["O", "1c", 0.5, 0.4818, 0], ["O", "2e", -0.0073, -0.0004, 0.7529], ["O", "2e", 0.1903, 0.9915, 0.4954], ["O", "2e", 0.2534, 0.4892, 0.3184], ["O", "2e", 0.241, 0.5078, 0.6824], ["O", "2e", 0.2906, 0.9815, 0.1232], ["O", "2e", 0.2868, 1.0005, 0.8784], ["O", "2e", 0.5019, 0.9875, 0.3474]], "relaxed_in": "r²SCAN+U (U = 2.7 eV on Mo)", "starting_structure": "a guess, made by putting other elements into another crystal's structure, and relaxing or resizing it with learned potentials"}, "ground_state": {"method": "r²SCAN+U", "program": "dft", "energy_above_hull_meV_per_atom": 0, "magnetic_order": "antiferromagnetic"}, "notes_on_the_results": {"notes": ["Every transition is moved up by 0.22 eV, which makes the least direct gap 1.81 eV, as in HSE06. The band gap in HSE06 is 1.77 eV, and without phonons nothing is absorbed between the two.", "The transition across r²SCAN+U's least direct gap is weak: its Kane energy 2|p|²/m is 0.02 eV, as a mean over polarisations. The first transition at that point whose mean Kane energy is 1 eV or more lies 2.18 eV higher.", "Some polarisation reaches 1 per μm at 1.84 eV, and at 2.25 eV all of them do, a spread of 0.41 eV. The first polarisation lies at 42° from a and the last along b, 90° apart.", "Up to 9 eV, the mean ε₂, smoothed by 0.1 eV, has peaks of 3.7 at 2.3 eV, 8.1 at 5.0 eV and 5.3 at 8.4 eV.", "Light of 589 nm lies above the direct gap, so the index there is the real part of a complex one, which we haven't tested and which can change fast with the wavelength. The mean index doesn't rise from 656 nm to 486, where it is 2.86 and 2.45, so it has no Abbe number.", "The mean indices, the absorption, its onsets and the efficiency are from n and k averaged over the three principal polarisations, whose permittivities are the eigenvalues of the complex tensor. The electronic permittivity is the mean of those eigenvalues in the static limit, and so needn't be the mean index squared. At 589 nm the three polarisations have indices of 2.51, 2.93 and 3.84, and coefficients 4πk/λ of 0.81, 3.4 and 30 per μm. The onsets that are given for single polarisations are for linear ones, which needn't be these. Where the polarisations differ much, a real film or powder can be far from their mean, depending on its grains' size and orientation.", "Sunlight (AM1.5G) offers 20.5 mA/cm² above the band gap of 1.77 eV, of which a film 500 nm thick on a mirror, with no reflection at its front, absorbs 17.2. With only the radiative loss of a perfect absorber with that gap, a film's efficiency would be 23.2%.", "HSE06 can hold up moments and open a false gap in a compound of a 4d or 5d metal that is really a metal, as many ruthenates and molybdates are."]}, "run_times": {"this_property": ["HSE06 single point with band energies, 2 runs (44 atoms, 15 k-points, bands at 10 k-points, spin-polarised): 17 to 19 min each on 32 vCPUs (Intel Xeon).", "PBEsol+U single point, 2 runs (44 atoms, 6 k-points, spin-polarised): 67 to 69 s each on 4 vCPUs (Intel Xeon).", "PBEsol+U search for the lowest filling of the orbitals (44 atoms, 6 k-points, spin-polarised, light settings): 8.6 min on 4 vCPUs (Intel Xeon).", "r²SCAN+U single point with independent-particle optics, 2 runs (44 atoms, 80 k-points, spin-polarised): 3.4 min (1 k-point for the optics, 136 empty bands) and 93 min (202 empty bands, k·p interpolation between the k-points) on 16 vCPUs (Intel Xeon).", "Together these used 46 vCPU-hours."]}}